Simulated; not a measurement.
{"formula": "HgNO3", "space_group": "P2_1", "property": "orbital make-up of the electronic states", "method": {"name": "r²SCAN+rVV10, with Löwdin's projections of the states", "program": "our DFT code", "known_error": "In our tests on 61 crystals, our DFT code and VASP agreed within 0.05 eV on a centre and 1 point on a share nine times in ten, but another choice of orbitals often changes a share by 10 to 60% of itself, and typically moves a centre by 0.1 eV, or by 0.3 for an early metal's d and 0.7 for a metal's p."}, "notes": ["Our DFT code projects the states on free atoms' orbitals, made orthogonal by Löwdin's method, and our own script averages over energy, so counts and shares are approximate.", "A shell's centre is the mean energy of the middle 80% of its filled states, over all its element's atoms, and its marks are the means around their 10% and 90% points. Its count includes its share of the bonds, so a formally empty shell has one too.", "What a shell has below the lowest energy that is counted, as in the 2s bands of N, O and F, is left out, so its count can be short.", "Energies are from the valence-band top, and states are counted down to −12 eV, or −17 for Hg 5d. A shell may have gaps between its marks, so its centre is a mean and needn't be a level. Weight in a distant band can pull a mark far out, and the centre too.", "The shares of the highest filled and the lowest empty state are means over any states that are degenerate with them. Those within 0.3 eV can differ, since a flatter band nearby can outweigh that state.", "These states are calculated without spin–orbit coupling, which would split Hg 5d.", "The remaining notes are on the crystal's structure and ground state.", "In a crystal of molecules, the gap in r²SCAN+rVV10 was typically 35 to 45% narrower than by G₀W₀ in our tests."], "caution": "Some of these results are doubtful; see the notes after them.", "values": {"filled_shells": {"Hg 5d": {"electrons_per_atom": 9.9, "centre_eV": -4.68, "lower_mark_eV": -5.9, "upper_mark_eV": -3.5}, "N 2p": {"electrons_per_atom": 1.8, "centre_eV": -7.92, "lower_mark_eV": -8.3, "upper_mark_eV": -6.8}, "O 2p": {"electrons_per_atom": 4.5, "centre_eV": -3.37, "lower_mark_eV": -8.5, "upper_mark_eV": -0.5}}, "shares_within_0.3_eV_of_the_valence_band_top_percent": {"O 2p": 79, "Hg 5d": 4, "the rest": 16}, "shares_within_0.3_eV_of_the_conduction_band_bottom_percent": {"O 2p": 31, "N 2p": 18, "Hg 5d": 4, "the rest": 47}, "shares_of_the_highest_filled_state_percent": {"O 2p": 73, "Hg 5d": 5, "the rest": 21}, "shares_of_the_lowest_empty_state_percent": {"O 2p": 25, "N 2p": 14, "Hg 5d": 4, "the rest": 56}}, "structure": {"cell": {"a": 6.235, "b": 8.218, "c": 11.433, "beta": 93.64}, "sites": [["Hg", "2a", 0.1439, 0, 0.4077], ["Hg", "2a", 0.2314, 0.4955, 0.6911], ["Hg", "2a", 0.2984, 0.0412, 0.8246], ["Hg", "2a", 0.3258, 0.6533, 0.1399], ["N", "2a", 0.0104, 0.3713, 0.9449], ["N", "2a", 0.0498, 0.3795, 0.3254], ["N", "2a", 0.4108, 0.1255, 0.164], ["N", "2a", 0.4945, 0.1416, 0.5612], ["O", "2a", 0.0023, 0.7733, 0.1448], ["O", "2a", 0.033, 0.4677, 0.2314], ["O", "2a", 0.1161, 0.8514, 0.6231], ["O", "2a", 0.1385, 0.8647, 0.9886], ["O", "2a", 0.1649, 0.4629, 0.9563], ["O", "2a", 0.2277, 0.326, 0.3571], ["O", "2a", 0.232, 0.153, 0.1193], ["O", "2a", 0.3254, 0.6867, 0.4017], ["O", "2a", 0.3254, 0.1923, 0.6001], ["O", "2a", 0.4295, 0.7122, 0.8463], ["O", "2a", 0.4371, 0.9923, 0.2283], ["O", "2a", 0.4807, 0.0332, 0.479]], "relaxed_in": "r²SCAN+rVV10", "starting_structure": "a measured one from the Crystallography Open Database"}, "ground_state": {"method": "r²SCAN+rVV10", "program": "our DFT code", "energy_above_hull_meV_per_atom": 25, "magnetic_order": "none"}, "notes_on_the_results": {"notes": ["The rest of the states lies in shells that aren't named, such as most elements' outer s, or in no orbital, as between the atoms. At the conduction-band bottom it is so large that the named shells are a poor description. Most metals' empty p shells aren't projected on, so their neighbours' counts and shares take in part of that weight."]}, "run_times": {"this_property": ["Our DFT code, r²SCAN+rVV10 single point with density of states (40 atoms, 36 k-points, 315-point k-mesh for the density of states): 5.1 min on 16 vCPUs (Intel Xeon)."]}}